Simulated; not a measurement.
{"film": "amorphous In–Ga–Zn oxide (In:Ga:Zn = 1:2:1)", "defect": "two H in an oxygen vacancy", "series": "Pairs of H in oxygen vacancies in amorphous In–Ga–Zn oxide (In:Ga:Zn = 1:2:1), from site to site", "method": "Plane-wave PAW DFT in our DFT code, at the one k-point (¼, ¼, ¼) and at the film's own fixed lattice. r²SCAN found the structures, with the middle of a smooth cutoff at 330 eV in the searches and then at 540 eV. HSE06, DD-PBE0 and HISS are single points at those structures, at 510 eV. DD-PBE0 has 1/ε∞ = 0.287 of exact exchange, by the film's calculated ε∞, and HISS is a double range-separated hybrid. An even number of electrons was relaxed without spin, and then tested for a lower magnetic state in r²SCAN, but in the hybrids only at saddles with a narrow gap. \"HSE06, relaxed\" is no single point, but has each structure converged again in HSE06. At each charge DFT relaxed starting structures about the site, and for a full shell that stayed there a learned potential proposed more. The lowest form at the site was taken, which needn't be the lowest in the cell. Where hops were searched, it then settled, step by step, into any lower minimum that it reaches with its electrons kept, either over less than 0.2 eV or, if that minimum is no hop away, by a way no higher than its lowest hop. Values are for the settled form unless they say otherwise. At charge 0 only forms with both H on metals were searched, and others may lie lower. At +2, which was searched less widely, the pair is H₂, or one H on metal with a hydroxyl near it. A formation energy has the Fermi level at the conduction edge, counts O from ½O₂ and H from ½H₂ at rest, and has Kumagai and Oba's correction for a charge's images. A level (q/q′) is the Fermi level at which those charges tie. Levels are counted from the same method's conduction edge in the perfect cell, with its atoms at rest, so a negative one is in the gap and a positive one in the band. That edge is at Γ, from a 2×2×2 mesh. Electrons that spread over more than a quarter of the atoms are the band's, and give no value. Atoms' shares and charges, lengths and harmonic wavenumbers are r²SCAN's. A free energy adds the ideal gas and three modes for each atom that comes or goes, and no other change in the film's vibrations or edges. To see whether the glass itself had relaxed, each full shell's form was undone, with any missing O put back in the best of up to 25 holes. A form one hop away wasn't, and may include such a gain. It's the end of one of the lowest few hops, and others may end lower. In, Ga and Zn count as bonded to O within 2.65, 2.35 and 2.5 Å, and to H within 2.45, 2.2 and 2.25. A bond to O is broken or made if it passes that by 0.15 Å on both sides. Coordinates are in Å from the O, the vacant site, the H or the middle of two H.", "film's_making": "The film is modelled by 8 cubic, periodic and stoichiometric cells of 171 atoms, with no surface and no hydrogen of their own. A learned potential cooled each from a melt, at 10 K/ps from 1,900 to 700 K, at no pressure. r²SCAN relaxed the cells to zero pressure, though a cube keeps a shear stress of about 1 GPa, and aged them: it put a vacancy (neutral, and +2) or a proton at each O, or a hydride beside each metal atom, relaxed, undid that and relaxed again, and kept any form that was over 0.04 eV lower with no O–O or metal–metal bond. A wider search can still find lower ones. A sputtered or ALD film isn't made so, and its structure may differ.", "known_errors": "At 34 sites r²SCAN's search was repeated with twice the effort and another seed. Of their 60 forms, 49 kept their energy within 0.05 eV. Seven came out lower, by up to 0.4 eV (about 30% of r²SCAN's gap), and four higher, by up to 0.75. Forms in five compositions were relaxed again in cells eight times as large, in r²SCAN at the lower cutoff and with no new search. Some bare vacancies then gave their electrons to the band, and fell by 0.4 to 1.5 eV (30% of r²SCAN's gap or more), so the small cell can hold forms that a film wouldn't. They were all three neutral ones whose filled level lay within 0.3 eV of the conduction edge, three of 13 from there to 0.7, and seven of nine at +1 within 0.6, but none of 13 deeper forms. With electrons kept at the defect, 39 levels moved by 0.05 eV (root mean square; 4% of that gap), and 81 formation energies by 0.06, but 20 others, in which more than five atoms move over 0.5 Å, by 0.18 (15%). At the same structures, 16 r²SCAN levels differed in VASP by 0.04 eV, and 40 formation energies by 0.07 (root mean squares; 3 and 5% of the gap). From each method's conduction edge, 29 levels lay on average 0.57 eV higher in r²SCAN than in the RPA with G₀W₀'s edge, and 0.40 higher in HSE06 (19 and 14% of G₀W₀'s gap). DD-PBE0's and HISS's differed from the RPA's by 2 and 5% of it (root mean squares), though their gaps are 17% wider.", "lab_check": "We found no measured thermodynamic level or formation energy of this defect in an amorphous film, so those and their trends with composition are unchecked. HSE06's gap of amorphous InGaZnO₄ is 21% under measured ones, and DD-PBE0's and HISS's are 8 to 9% over.", "cell": {"atoms": "In18 Ga36 Zn18 O99", "side_Å": 13.03, "film's_density_g/cm³": 5.66}, "site": "cell 5, site 157 (In2GaZn), an O that was chosen at random, apart from its cell's others", "that_O_in_the_perfect_film": {"its_metals_(and_how_many_O_each_has)": "Zn at 1.99 Å (4 O), In at 2.16 Å (6 O), Ga at 2.18 Å (5 O), In at 2.23 Å (6 O)", "Bader_charge_e": -1.33, "electron's_potential_energy_over_the_mean_at_O_eV": 0.48, "atoms_within_3.5_Å_xyz": "O 0.00 0.00 0.00; Zn -1.26 1.50 0.37; In 0.64 -2.03 -0.40; Ga -0.25 0.42 -2.12; In 1.09 0.16 1.94; O -1.62 1.59 -1.51; O 1.41 1.30 -2.03; O 0.06 -1.44 -2.48; O 1.27 -1.96 1.74; O -2.69 0.69 1.39; O 2.81 0.93 1.04; O 2.69 -1.55 -0.67; In 3.10 0.46 -0.94; O -1.29 -2.95 -0.69; O -0.39 -0.49 3.40; O 0.74 2.14 2.66"}, "cell's_gap_eV": {"r²SCAN": 1.58, "HSE06": 2.73, "DD-PBE0": 3.8, "HISS": 3.62, "HSE06, relaxed": 2.77}, "calculated_static_permittivity_in_the_correction": 12.2, "charges": [{"charge": "+2", "starting_structures": "31, of which 2 went to another place or bonding", "hydrogen_is": "one H on metal and a hydroxyl", "hydrogen": [{"nearest_O_Å": 2.748, "its_metals": "Zn at 1.76 Å (3 O), In at 1.99 Å (5 O)", "other_H_Å": 4.295, "Bader_charge_e": -0.49}, {"nearest_O_Å": 0.974, "next_O_Å": 2.38, "between_those_O_Å": 3.32, "nearest_O's_metals": "In at 2.16 Å (5 O), In at 2.24 Å (5 O), In at 2.65 Å (5 O)", "other_H_Å": 4.295, "Bader_charge_e": 0.6}], "from_the_chosen_site_Å": 1.85, "film's_change": {"furthest_move": "In by 0.56 Å", "move_over_0.5_Å": "1 In", "bonds_broken": "1 In–O and 1 Zn–O", "bonds_made": "1 In–O"}, "atoms_within_3.5_Å_xyz": "O 1.13 -0.58 -0.31; In -0.96 -1.17 0.22; H -1.51 1.16 1.00; H 1.51 -1.16 -1.00; In 1.64 1.52 -0.44; O -1.66 -0.40 -1.63; O -0.20 -0.94 2.20; O -0.17 2.23 -1.43; O 1.30 1.84 1.54; In -0.36 1.19 2.61; Ga -1.82 1.41 -1.86; In 1.64 -1.88 1.94; O -0.46 -3.16 0.43", "H's_wavenumbers_cm⁻¹": [3613, 1281, 938, 864, 654, 650], "formation_energy_eV": {"r²SCAN": 2.79, "HSE06": 2.99, "DD-PBE0": 3.87, "HISS": 3.74, "HSE06, relaxed": 3.05}, "of_which_the_images'_correction_in_r²SCAN_eV": 0.48, "to_add_for_a_free_energy_eV": {"for its O, against 0.2 bar of O₂": {"100 °C": -0.37}, "for its H, against 0.05 bar of H₂": {"100 °C": 0.73}, "note": "Those two gases can't be in equilibrium together. In H₂, water sets a far lower potential for O, which wasn't calculated."}}, {"charge": "+1", "starting_structures": "2, of which 1 gave electrons to the conduction band", "hydrogen_is": "H₂", "hydrogen": [{"nearest_O_Å": 2.666, "its_metals": "Zn at 1.86 Å (3 O), In at 2.09 Å (5 O)", "other_H_Å": 0.93, "Bader_charge_e": -0.21}, {"nearest_O_Å": 2.647, "its_metals": "In at 2.03 Å (5 O)", "other_H_Å": 0.93, "Bader_charge_e": -0.16}], "trapped_electrons": {"of_the_highest_filled_level": "In with 5 O has 7% (and gains 0.17 e), Zn with 3 O has 6% (and gains 0.07 e)", "closest_of_those_metals": "In–Zn at 4.48 Å, against 4.08 in the perfect film"}, "from_the_chosen_site_Å": 0.17, "film's_change": {"furthest_move": "In by 0.51 Å", "move_over_0.5_Å": "1 In", "bonds_broken": "1 In–O", "bonds_made": "1 In–O and 1 Zn–O"}, "trapped_electrons'_Kohn–Sham_level_eV": {"r²SCAN": -0.45, "HSE06": -1.11, "DD-PBE0": -2.07, "HISS": -1.72, "HSE06, relaxed": -1.09}, "formation_energy_eV": {"r²SCAN": 4.89, "HSE06": 5.07, "DD-PBE0": 5.55, "HISS": 5.66, "HSE06, relaxed": 5.1}, "of_which_the_images'_correction_in_r²SCAN_eV": 0.12}, {"charge": "0", "starting_structures": "39", "hydrogen_is": "two H on metals", "hydrogen": [{"nearest_O_Å": 2.637, "its_metals": "Zn at 1.62 Å (3 O), In at 1.80 Å (5 O)", "other_H_Å": 1.9, "Bader_charge_e": -0.46}, {"nearest_O_Å": 2.412, "its_metals": "Ga at 1.70 Å (4 O), In at 1.86 Å (5 O)", "other_H_Å": 1.9, "Bader_charge_e": -0.45}], "from_the_chosen_site_Å": 0.21, "film's_change": {"furthest_move": "O by 0.80 Å", "move_over_0.5_Å": "2 O", "bonds_broken": "1 In–O and 1 Zn–O", "bonds_made": "1 In–O and 1 Zn–O"}, "atoms_within_3.5_Å_xyz": "H 0.06 0.51 0.80; H -0.06 -0.51 -0.80; Zn -1.11 1.55 0.37; Ga -0.14 0.23 -2.33; In 0.84 -2.13 -0.63; In 1.32 0.17 2.04; O -1.38 1.47 -1.51; O 1.53 1.14 -2.11; O 1.41 -1.94 1.57; O -2.53 0.61 1.30; O 2.98 0.87 0.95; O -1.10 -3.00 -0.75; O 0.14 -1.65 -2.92; O 2.86 -1.62 -0.79; O -1.93 -2.15 1.92; In 3.30 0.39 -1.03; Ga -1.94 -0.16 2.89", "H's_wavenumbers_cm⁻¹": [1952, 1541, 1306, 888, 610, 410], "formation_energy_eV": {"r²SCAN": 3.92, "HSE06": 3.79, "DD-PBE0": 3.79, "HISS": 3.94, "HSE06, relaxed": 3.79}, "a_lower_form_one_hop_away": {"hop": "H moves among the metals", "barrier_in_r²SCAN_eV": 0.26, "formation_energy_eV": {"r²SCAN": 3.37, "HSE06": 3.27, "DD-PBE0": 3.3, "HISS": 3.48, "HSE06, relaxed": 3.27}}, "to_add_for_a_free_energy_eV": {"for its O, against 0.2 bar of O₂": {"100 °C": -0.37}, "for its H, against 0.05 bar of H₂": {"100 °C": 0.64}, "note": "Those two gases can't be in equilibrium together. In H₂, water sets a far lower potential for O, which wasn't calculated."}}], "level_(+2/0)_from_the_conduction_edge_eV": {"r²SCAN": 0.57, "HSE06": 0.4, "DD-PBE0": -0.04, "HISS": 0.1, "HSE06, relaxed": 0.37}, "that_level_with_the_lower_forms_one_hop_away_eV": {"r²SCAN": 0.29, "HSE06": 0.14, "DD-PBE0": -0.28, "HISS": -0.13, "HSE06, relaxed": 0.11}, "stable_charge_at_the_conduction_edge,_before_any_hop": {"r²SCAN": "+2", "HSE06": "+2", "DD-PBE0": "0", "HISS": "+2", "HSE06, relaxed": "+2"}, "those_methods_agree_on_it": false, "formation_energy_of_this_site's_vacancy_with_no_H,_before_any_settling_elsewhere,_by_charge_eV": {"+2": {"r²SCAN": 4.13, "HSE06": 4.35, "DD-PBE0": 5.26, "HISS": 5.23, "HSE06, relaxed": 4.4}, "0": {"r²SCAN": 3.78, "HSE06": 3.56, "DD-PBE0": 3.61, "HISS": 3.9, "HSE06, relaxed": 3.56}}, "energy_of_filling_it_from_H₂,_for_each_H,_with_electrons_at_the_conduction_edge_eV": {"from charge 0 to 0": {"r²SCAN": 0.07, "HSE06": 0.12, "DD-PBE0": 0.09, "HISS": 0.02, "HSE06, relaxed": 0.11}, "from charge +2 to 0": {"r²SCAN": -0.11, "HSE06": -0.28, "DD-PBE0": -0.74, "HISS": -0.64, "HSE06, relaxed": -0.31}}, "notes": ["At charge +1, in r²SCAN, the highest filled level lies over the conduction edge or within 0.6 eV of it, so in a larger cell the band may take its electrons.", "At charge +1, the program warns of unconfirmed_state in HSE06, DD-PBE0, HISS and relaxed HSE06.", "In HISS, the other charge is the stable one after that hop."], "note_on_the_runs": "A run of rough relaxations has up to four, with the time of all and the steps of the longest.", "run_times": ["rough r²SCAN relaxations of a search, in our DFT code, 23 runs (171 to 172 atoms): 49 to 495 s each on 8 vCPUs (AMD EPYC, Intel Xeon).", "relaxations with a learned potential, and not DFT, 2 runs (172 atoms): 4 to 7 s each on one shared H100.", "r²SCAN relaxation and single point, in our DFT code, 6 runs (171 to 172 atoms): 226 to 287 s each on 8 vCPUs (AMD EPYC).", "single points in HSE06, DD-PBE0, HISS, with the search for lower states, in our DFT code, 3 runs (171 to 172 atoms): 40 to 199 s each on one H200.", "HSE06 relaxation and single point, in our DFT code, 4 runs (171 to 172 atoms): 23 to 77 s each on one H200.", "r²SCAN force constants by finite differences, in our DFT code, 3 runs (171 to 172 atoms): 303 to 822 s each on 8 vCPUs (AMD EPYC).", "single points in HSE06, DD-PBE0, HISS, with the search for lower states, in our DFT code (172 atoms): 76 s on one H100.", "the molecule O₂ in each method, in our DFT code (2 atoms): 88 s on one H200.", "the molecule H₂ in each method, in our DFT code (2 atoms): 43 s on one H200.", "single points in r²SCAN, HSE06, DD-PBE0, HISS, with the search for lower states, in our DFT code (171 atoms): 123 s on one H200.", "single points in HSE06, with the search for lower states, in our DFT code (171 atoms): 34 s on one H200."]}